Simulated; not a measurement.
{"formula": "Ca2AgSbS4", "space_group": "Fmm2", "property": "piezoelectric response", "method": {"name": "r²SCAN, from the Berry phases and stresses of strained cells, the Born charges and the vibrations at Γ, at 0 K", "program": "dft", "known_error": "In our tests of r²SCAN on three crystals like wurtzite, d₃₃ was 2 to 20% from the measured one, and a soft crystal's coefficients, or those whose electrons' and atoms' parts largely cancel, can be much further off."}, "notes": ["The values leave out spin–orbit coupling.", "The remaining notes are on the crystal's structure and ground state.", "r²SCAN puts Cu's and Ag's filled d levels too high, so such a compound's gap is typically 0.6 to 1.1 eV too narrow, and can close."], "caution": "Some of these results are doubtful; see the notes after them.", "values": {"largest_longitudinal_e_C_per_m2": null, "largest_longitudinal_d_pC_per_N": null, "largest_shear_d_pC_per_N": null, "size_of_hydrostatic_d_pC_per_N": null, "largest_longitudinal_g_mV_m_per_N": null, "largest_thickness_coupling_k2_percent": null, "largest_shear_thickness_coupling_k2_percent": null, "largest_clamped_film_e31f_C_per_m2": null, "largest_harvesting_figure_GPa": null, "e_C_per_m2": null, "d_pC_per_N": null}, "structure": {"cell": {"a": 7.994, "b": 11.362, "c": 8.059}, "sites": [["Ag", "4a", 0, 0, 0], ["Ca", "8b", 0.25, 0.25, 0.2162], ["Sb", "4a", 0, 0, 0.4883], ["S", "8c", 0, 0.2444, 0.4684], ["S", "8d", 0.2283, 0, 0.6943]], "relaxed_in": "r²SCAN", "starting_structure": "a calculated one from the Alexandria database"}, "ground_state": {"method": "r²SCAN", "program": "dft", "energy_above_hull_meV_per_atom": 13, "magnetic_order": "none"}, "notes_on_the_results": {"notes": ["No reliable coefficients were found. The lowest vibration at Γ has a frequency of 15i cm⁻¹, which is within its error of zero, so the calculation can't tell whether the crystal would distort. That vibration's kinetic energy is 66% Ag and 26% S."]}, "run_times": {"this_property": ["r²SCAN DFPT Γ-point phonons, permittivity and Born charges with their ground state (8 atoms, 128 k-points, 432-point k-mesh for the density and further k-points of its own for the field's response): 87 s on 16 vCPUs (AMD EPYC).", "r²SCAN DFPT Γ-point phonons with their ground state (8 atoms, 576 k-points): 66 s on 16 vCPUs (AMD EPYC).", "Together these used 41 vCPU-minutes."]}}